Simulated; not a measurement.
{"title": "Next cycle's ligand exchange, on α-cristobalite SiO₂(101) with 4.9 single silanols per nm²: first InMe₃ binds at O–H and loses Me as CH₄; then H₂O replaces the grafted group's Me with OH, releasing CH₄ (twice); and in this step ZrCl₄ binds at the grafted group's O–H and loses Cl as HCl", "sort": "next cycle's ligand exchange", "process": "Steps of this sort occur in a precursor's half-cycle of atomic layer deposition. These molecules and this surface are one of many combinations that were calculated for comparison, and need not be a working process.", "equation": "In–O–H* + ZrCl₄ → In–O–ZrCl₃* + HCl", "notation": "A star marks what is bound to the surface. The atoms before a grafted atom count the surface's hydrogens that its ligands have taken, and it may be bonded to more. Me is methyl.", "surface": "α-cristobalite SiO₂(101) with 4.9 single silanols per nm², carrying the product of O–H* + InMe₃ → O–InMe₂* + CH₄, and then of O–InMe₂* + H₂O → O–InMe(OH)* + CH₄, and then of O–InMe(OH)* + H₂O → O–In(OH)₂* + CH₄. Its In atom is bonded to one O and one OH of the face's own", "molecules": ["InMe₃, trimethylindium (TMIn)", "H₂O, water", "ZrCl₄, zirconium tetrachloride", "HCl, hydrogen chloride"], "series": [{"series": "on α-cristobalite SiO₂(101) with 4.9 single silanols per nm²: first InMe₃ binds at O–H and loses Me as CH₄; then H₂O replaces the grafted group's Me with OH, releasing CH₄ (twice); and in this step MCl₄ binds at the grafted group's O–H and loses Cl as HCl", "what_changes": "the central atom M", "here": "Zr"}, {"series": "on α-cristobalite SiO₂(101) with 4.9 single silanols per nm²: first InMe₃ binds at O–H and loses Me as CH₄; then H₂O replaces the grafted group's Me with OH, releasing CH₄ (twice); and in this step ZrL₄ binds at the grafted group's O–H and loses L as HL", "what_changes": "the ligand L", "here": "Cl"}, {"series": "on α-cristobalite SiO₂(101) with 4.9 single silanols per nm², at a grafted M–OH: ZrCl₄ binds at O–H and loses Cl as HCl", "what_changes": "the hydroxide or amide that is grafted beneath", "here": "In(OH)₂"}], "method": {"slab": "The slab was cut from the bulk crystal, with two sheets of tetrahedra. Its lowest layers are held at the bulk's places, and their cut bonds are capped with H. Its top was annealed with the learned potential PET-MAD-S 1.6, and r²SCAN+rVV10 then chose among several forms. The cell has r²SCAN+rVV10's own lattice constants. For this record DFT relaxed all but the 40 held atoms of the slab's 116 (InSi₃₂H₁₇O₆₆), in a periodic cell of 12.86 by 12.86 Å at 99° (1.63 nm²) that is 27.5 Å high. Any DFT that went into making the slab beforehand, as for its lattice constants, was done in our DFT code, another plane-wave PAW code.", "dft": "Plane-wave PAW DFT in VASP 6.6.1, with a cutoff of 500 eV, the Γ point alone, Gaussian smearing of 0.01 eV and a dipole correction. Each gas is one molecule in a box, at the same cutoff. The PAW datasets are VASP's Cl_h, H_GW, In_d, O_GW_new, Si and Zr_sv_GW, whose projectors are applied in real space on slabs. Structures were converged on r²SCAN+rVV10's own forces, to 0.03 eV/Å unless a doubt says otherwise, by our optimiser, in which a learned potential only chooses the next point. Each energy is then a single point from a fresh start, with its total moment held at a whole number. Where a closed shell on a slab had orbitals that polarise easily, or a narrow gap, a start with opposed moments was tried too, and a triplet if that won, if the gap was narrow or, in r²SCAN+rVV10, if one atom had filled and empty levels close together. A molecule with a small gap was tried at other total moments. Other methods began from r²SCAN+rVV10's moments, and on a slab kept an open shell's total. The lowest state is given, and that search can miss a lower one. The values in HSE06-D3(BJ), rev-vdW-DF2 and RPBE are such single points on r²SCAN+rVV10's structures, and not those methods' own minima or saddles. RPBE has no dispersion term, so can put a state that dispersion binds, as it does a large adsorbed molecule, far too high. Short launches in RPBE start each run, seed its spins, and print the charges of r²SCAN+rVV10's orbitals, which they then hold still. Their energies and forces, of which VASP can warn, aren't used.", "search": "Paths were searched with the potential PET-MAD (PET-MAD-S 1.6, learned from r²SCAN without spin), with D3(BJ) added. From 4 choices of reacting atoms it relaxed 224 poses with the bonds half made, tried to climb from 32 of them to saddles, and drove the bonds from 20 other starts, and found 33 paths, repeats included. A second learned potential made 177 further searches for saddles and relaxed 200 poses of the adsorbed gas. The path that is given began as the second potential's proposal. 8 of the lowest paths were then tried in DFT. The record gives one that runs downhill from the gas if there is one, and otherwise the lowest, preferring those without side reactions. Each saddle has a negative curvature in DFT, and was followed down on both sides. A lower path, or another reaction altogether, may exist. Any barrier between the gas and the path's start wasn't searched for in DFT.", "zero_point_terms": "They are harmonic, from the vibrations of 8 atoms at and around the reacting bonds, with all the others held. Each is for r²SCAN+rVV10's own states, and needn't suit a method whose value is between others. DFT's are from central differences of 0.03 Å, which soften the turning of an X–H, so that a free H₂'s or HF's reads up to about 200i cm⁻¹. "}, "known_errors": ["This sort of step missed our check against measurements. Against 4 measured apparent activation energies, of silanes with silica's OH and of water with Al–CH₃, with zero-point terms added, r²SCAN+rVV10 was off by 0.27 eV on average (31% of their mean size), and too low in 2. On the same structures the error was 0.26 eV (30%) in HSE06-D3(BJ), 0.28 eV (33%) in rev-vdW-DF2, 0.48 eV (56%) in RPBE. Of 5 differences over 0.3 eV between those cases, r²SCAN+rVV10 had the right sign in 3, and was off by 0.45 eV (55%) on average. One reference was measured in supercritical CO₂, and one is our slope through two measured rates. No barrier of a metal precursor, or on a nitride, was checked. As a rough test of energies, one molecule's ligand exchanges in r²SCAN+rVV10 released this share of a whole cycle's measured heat, which includes the film's condensation: 72% for Al₂O₃. These checks, and any counts of repeated searches, are from calculations in our DFT code, another code. On our DFT code's structures for 81 cases, VASP's barriers and energies differed from that code's by a mean 0.016 eV in r²SCAN+rVV10 (1.4% of their mean size), by 0.009 eV or less in HSE06-D3(BJ) and RPBE (under 1%), and by 0.031 eV in rev-vdW-DF2 (3%). In the 38 quickest of 64 cases that were repeated whole, r²SCAN+rVV10's values differed by a median 0.013 eV (1%). But three of those searches ended with another path or site, and had values up to fourfold, or 1.5 eV, apart.", "In 97 random steps of this kind, searched with one potential, a second search with twice the tries found a path more than 0.1 eV lower, or one with no barrier, in 16, where barriers averaged 0.9 eV. Three slower ones hadn't ended, and neither search can find a mechanism that wasn't among its routes.", "In our DFT code, a finer k-mesh moved barriers and reaction energies by under 0.01 eV on average (under 1%), and by 0.17 eV at most.", "Energies are electronic ones, extrapolated to no smearing, with no zero-point, thermal or entropy terms and no spin–orbit coupling. They hold for this slab and coverage, and the slab's size wasn't varied for this case."], "doubts": ["Some of these results are doubtful; see the notes after them."], "reacting_bonds": {"site_and_mechanism": "at an OH bonded to one In, with that group's own hydrogen", "bonds_to_form": ["H113–Cl118", "Zr117–O111"], "bonds_to_break": ["O111–H113"], "bonds_free_to_break_or_stay": ["Zr117–Cl118"]}, "outcome": "One saddle was found on the path. The path's largest rise is from the path's start to the products apart.", "values": [{"quantity": "barrier", "definition": "The energy of the saddle less that of the path's start.", "eV": {"r²SCAN+rVV10": 1.25, "HSE06-D3(BJ)": 1.2, "rev-vdW-DF2": 1.11, "RPBE": 1.07}, "agreement": "The slab's 3 methods with dispersion span 0.14 eV, or 11% of r²SCAN+rVV10's value.", "zero_point_term_to_add_eV": {"r²SCAN+rVV10": -0.11}}, {"quantity": "saddle's energy from the gas", "definition": "The energy of the saddle less that of the reactants apart. It's negative where the saddle lies below the gas's level.", "eV": {"r²SCAN+rVV10": -0.84, "HSE06-D3(BJ)": -0.87, "rev-vdW-DF2": -0.68, "RPBE": 0.39}, "agreement": "The slab's 3 methods with dispersion agree on the sign, and span 0.19 eV, or 23% of r²SCAN+rVV10's value. RPBE, without dispersion, has the opposite sign to r²SCAN+rVV10.", "zero_point_term_to_add_eV": {"r²SCAN+rVV10": -0.07}}, {"quantity": "reverse barrier", "definition": "The energy of the saddle less that of the path's end.", "eV": {"r²SCAN+rVV10": 0.02, "HSE06-D3(BJ)": 0.03, "rev-vdW-DF2": 0.01, "RPBE": 0.03}, "agreement": "The slab's 3 methods with dispersion span 0.02 eV.", "zero_point_term_to_add_eV": {"r²SCAN+rVV10": 0.0}}, {"quantity": "largest rise", "definition": "Each method's own largest rise from one state to a later one, between the reactants and the products, among the states that it calculated. In r²SCAN+rVV10 it's from the path's start to the products apart.", "eV": {"r²SCAN+rVV10": 1.57, "HSE06-D3(BJ)": 1.48, "rev-vdW-DF2": 1.38, "RPBE": 1.07}, "agreement": "The slab's 3 methods with dispersion span 0.19 eV, or 12% of r²SCAN+rVV10's value.", "zero_point_term_to_add_eV": {"r²SCAN+rVV10": -0.15}}, {"quantity": "adsorption energy", "definition": "The energy of the path's start less that of the reactants apart. It's negative where the gas binds, before it reacts. Only places near the reacting sites were searched.", "eV": {"r²SCAN+rVV10": -2.09, "HSE06-D3(BJ)": -2.07, "rev-vdW-DF2": -1.79, "RPBE": -0.68}, "agreement": "The slab's 3 methods with dispersion agree on the sign, and span 0.30 eV, or 14% of r²SCAN+rVV10's value. RPBE, without dispersion, has the same sign as r²SCAN+rVV10.", "zero_point_term_to_add_eV": {"r²SCAN+rVV10": 0.04}}, {"quantity": "reaction energy", "definition": "The energy of the products apart less that of the reactants apart. It's negative where the step releases energy. The surface after was relaxed from this path's end, and may not be in its lowest form.", "eV": {"r²SCAN+rVV10": -0.52, "HSE06-D3(BJ)": -0.59, "rev-vdW-DF2": -0.42, "RPBE": 0.15}, "agreement": "The slab's 3 methods with dispersion agree on the sign, and span 0.17 eV, or 33% of r²SCAN+rVV10's value. RPBE, without dispersion, has the opposite sign to r²SCAN+rVV10.", "zero_point_term_to_add_eV": {"r²SCAN+rVV10": -0.1}}, {"quantity": "reaction energy to the lowest product found", "definition": "The same equation's energy, to the lowest product of a separate search over sites and conformers, which a learned potential proposed and DFT relaxed. No path to that product was calculated. This case's series take this value. Its route or site, before it relaxed: at an OH on In, with the proton of a neighbour, an OH bonded to one In and one Si, with the protons on and beside the graft free to move. It's the lower of the two in r²SCAN+rVV10, but in RPBE the product of the plain reaction energy lies lower.", "eV": {"r²SCAN+rVV10": -0.91, "HSE06-D3(BJ)": -0.85, "rev-vdW-DF2": -0.71, "RPBE": 0.43}, "agreement": "The slab's 3 methods with dispersion agree on the sign, and span 0.20 eV, or 22% of r²SCAN+rVV10's value. RPBE, without dispersion, has the opposite sign to r²SCAN+rVV10."}, {"quantity": "reaction energy before anything leaves", "definition": "The energy of the path's end less that of the reactants apart.", "eV": {"r²SCAN+rVV10": -0.85, "HSE06-D3(BJ)": -0.9, "rev-vdW-DF2": -0.69, "RPBE": 0.37}, "agreement": "The slab's 3 methods with dispersion agree on the sign, and span 0.21 eV, or 25% of r²SCAN+rVV10's value. RPBE, without dispersion, has the opposite sign to r²SCAN+rVV10.", "zero_point_term_to_add_eV": {"r²SCAN+rVV10": -0.06}}, {"quantity": "desorption energy of what leaves", "definition": "The energy of the products apart less that of the path's end. It includes the surface's relaxation afterwards, and no barrier to it was searched for.", "eV": {"r²SCAN+rVV10": 0.34, "HSE06-D3(BJ)": 0.3, "rev-vdW-DF2": 0.28, "RPBE": -0.22}, "agreement": "The slab's 3 methods with dispersion agree on the sign, and span 0.06 eV, or 18% of r²SCAN+rVV10's value. RPBE, without dispersion, has the opposite sign to r²SCAN+rVV10.", "zero_point_term_to_add_eV": {"r²SCAN+rVV10": -0.04}}], "rate_constants": {"about": "log₁₀ of rates in s⁻¹ over one saddle at one site, by harmonic transition-state theory. Each takes its method's energies, and r²SCAN+rVV10's quantum vibrations of the atoms that the zero-point terms cover, with those under 50 cm⁻¹ raised to that. The spread is that of the methods with dispersion. It isn't the whole error, since tunnelling, other paths, anharmonic motion and the other atoms' entropy are left out. None is given where a barrier is too low for the theory, or from a molecule that the method binds by under 3kT. They haven't been checked against measurements, and aren't rates of growth or etching.", "tables": [{"of": "From the path's start over the saddle. The molecule can desorb instead, so this doesn't rank gases by how readily they react. The products lie above this saddle, so the whole step can be far slower.", "rates": [{"celsius": 100, "log10_per_second": {"r²SCAN+rVV10": -2.4, "HSE06-D3(BJ)": -1.7, "rev-vdW-DF2": -0.5, "RPBE": 0.0}, "spread_in_decades": 1.9}, {"celsius": 200, "log10_per_second": {"r²SCAN+rVV10": 0.9, "HSE06-D3(BJ)": 1.5, "rev-vdW-DF2": 2.4, "RPBE": 2.8}, "spread_in_decades": 1.5}, {"celsius": 300, "log10_per_second": {"r²SCAN+rVV10": 3.1, "HSE06-D3(BJ)": 3.6, "rev-vdW-DF2": 4.4, "RPBE": 4.7}, "spread_in_decades": 1.3}, {"celsius": 400, "log10_per_second": {"r²SCAN+rVV10": 4.6, "HSE06-D3(BJ)": 5.0, "rev-vdW-DF2": 5.7, "RPBE": 6.0}, "spread_in_decades": 1.1}]}]}, "notes": ["In the search for the lowest product the protons around the graft could move. So its bridging O usually keeps an H, with a neighbouring group having lost one instead, and the graft can gain a further bond to the surface. The equation shows neither.", "HSE06-D3(BJ)'s exact exchange is on VASP's coarser grid (PRECFOCK = Fast). "], "states": {"about": "All of these are r²SCAN+rVV10's, unless a key names another method. An atom's number is its place in the cell, and a bonded neighbour is any atom within about 1.3 times the sum of the covalent radii, which at a saddle can be a mere contact. Energies count from the surface before the step, with any arriving gas far away. An imaginary wavenumber is from DFT's curvature along a direction that the optimiser's model gave, so its size is roughly a lower limit. Stiff vibrations are the harmonic ones above 1300 cm⁻¹, of the atoms around the reacting bonds alone. A slab's gap and edges are those of the whole thin slab at its k-points, surface states and underside included, so they aren't the material's own. Where a molecule has no bound empty level, its LUMO is a state of its box. The dipole is the whole cell's, and is positive where its positive end is on top. Bader's charges are from VASP's smooth valence density, in basins that critic2 found, and in tests lay up to 0.23 e from those of our DFT code (about 6% of Si's, and 10% of H's). ", "in_order": [{"state": "the surface before the step", "is": "a minimum", "lengths_Å": {"O111–H113": 0.96}, "stiff_vibrations_per_cm": [3817], "bonded_neighbours_Å": {"O111": "H113 0.96, In110 2.00", "H113": "O111 0.96"}, "bader_charges_e": {"O111": -1.26, "H113": 0.64}, "gap_eV": {"r²SCAN+rVV10": 5.02, "HSE06-D3(BJ)": 6.17}, "band_edges_from_the_vacuum_eV": {"r²SCAN+rVV10": {"highest_filled": -7.62, "lowest_empty": -2.6}, "HSE06-D3(BJ)": {"highest_filled": -8.52, "lowest_empty": -2.35}}, "dipole_e_Å": 0.24}, {"state": "the arriving gas", "is": "a molecule of ZrCl₄", "lengths_Å": {"Zr117–Cl118": 2.32}, "bonded_neighbours_Å": {"Cl118": "Zr117 2.32"}, "bader_charges_e": {"Zr117": 2.34, "Cl118": -0.58}, "homo_lumo_gap_eV": {"r²SCAN+rVV10": 5.3, "HSE06-D3(BJ)": 6.2}}, {"state": "the path's start", "is": "a minimum", "energy_eV": -2.09, "lengths_Å": {"H113–Cl118": 3.0, "Zr117–O111": 2.15, "O111–H113": 0.96, "Zr117–Cl118": 2.36}, "stiff_vibrations_per_cm": [3778], "bonded_neighbours_Å": {"O111": "H113 0.96, In110 2.12, Zr117 2.15", "H113": "O111 0.96", "Cl118": "Zr117 2.36"}, "bader_charges_e": {"O111": -1.34, "H113": 0.7, "Zr117": 2.49, "Cl118": -0.6, "sum over the atoms from the gas": 0.01}, "gap_eV": {"r²SCAN+rVV10": 4.54, "HSE06-D3(BJ)": 5.46}, "dipole_e_Å": -0.34}, {"state": "the saddle", "is": "a saddle", "energy_eV": -0.84, "lengths_Å": {"H113–Cl118": 1.3, "Zr117–O111": 1.96, "O111–H113": 1.98, "Zr117–Cl118": 2.92}, "angles_deg": {"O111–H113–Cl118": 127, "Zr117–Cl118–H113": 70, "H113–O111–Zr117": 90, "Cl118–Zr117–O111": 72}, "stiff_vibrations_per_cm": [2695], "bonded_neighbours_Å": {"O111": "Zr117 1.96, In110 1.99", "H113": "Cl118 1.30", "Cl118": "H113 1.30, Zr117 2.92"}, "bader_charges_e": {"O111": -1.21, "H113": 0.38, "Zr117": 2.49, "Cl118": -0.36}, "gap_eV": {"r²SCAN+rVV10": 4.24, "HSE06-D3(BJ)": 5.18}, "dipole_e_Å": -0.41, "other_bonds_since_the_reactants": "O105–Zr117 formed"}, {"state": "the path's end", "is": "a minimum", "energy_eV": -0.85, "lengths_Å": {"H113–Cl118": 1.28, "Zr117–O111": 1.93, "O111–H113": 2.79, "Zr117–Cl118": 2.93}, "stiff_vibrations_per_cm": [2913], "bonded_neighbours_Å": {"O111": "Zr117 1.93, In110 1.98", "H113": "Cl118 1.28", "Cl118": "H113 1.28, Zr117 2.93"}, "bader_charges_e": {"O111": -1.2, "H113": 0.31, "Zr117": 2.49, "Cl118": -0.27}, "gap_eV": {"r²SCAN+rVV10": 4.27, "HSE06-D3(BJ)": 5.2}, "dipole_e_Å": -0.36, "other_bonds_since_the_reactants": "O105–Zr117 formed"}, {"state": "the surface after the step", "is": "a minimum", "lengths_Å": {"Zr117–O111": 1.89}, "bonded_neighbours_Å": {"O111": "Zr117 1.89, In110 1.99"}, "bader_charges_e": {"O111": -1.18, "Zr117": 2.46}, "gap_eV": {"r²SCAN+rVV10": 4.34, "HSE06-D3(BJ)": 5.27}, "band_edges_from_the_vacuum_eV": {"r²SCAN+rVV10": {"highest_filled": -7.91, "lowest_empty": -3.57}, "HSE06-D3(BJ)": {"highest_filled": -8.54, "lowest_empty": -3.27}}, "dipole_e_Å": -0.56, "other_bonds_since_the_reactants": "O105–Zr117 formed"}, {"state": "the leaving gas", "is": "a molecule of HCl", "lengths_Å": {"H113–Cl118": 1.28}, "stiff_vibrations_per_cm": [2973], "bonded_neighbours_Å": {"H113": "Cl118 1.28", "Cl118": "H113 1.28"}, "bader_charges_e": {"H113": 0.29, "Cl118": -0.29}, "homo_lumo_gap_eV": {"r²SCAN+rVV10": 7.8, "HSE06-D3(BJ)": 8.31}}]}, "structures": {"about": "Positions in Å of the reacting groups and the atoms that hold them, with the vacuum along +z. The slab is periodic in its plane, so two bonded atoms may be printed a cell apart. The minima and saddles are r²SCAN+rVV10's."}, "notes_on_the_results": {"doubts": ["The prepared hydroxide is metastable. "]}, "run_times": ["search for the lowest product with the learned potential PET-MAD and D3(BJ), 4 runs (121 to 125 atoms): 333 to 578 s each on 16 vCPUs (AMD EPYC, Intel Xeon).", "first guesses at the step's saddles with the learned potential PET-MAD and D3(BJ), 4 runs (121 to 125 atoms): 301 to 639 s each on 16 vCPUs (AMD EPYC, Intel Xeon).", "relaxations with a learned potential, and not DFT, 5 runs (116 to 121 atoms): 20 to 59 s each on one shared H100.", "checks of the proposed structures with the learned potential PET-MAD and D3(BJ), 5 runs (121 to 125 atoms): 50 to 452 s each on 8 vCPUs (AMD EPYC, Intel Xeon).", "r²SCAN+rVV10 relaxation in VASP, with the learned potential PET-MAD choosing the steps (112 atoms): 765 s on 16 vCPUs (AMD EPYC).", "r²SCAN+rVV10 single point in VASP, after a rough start in RPBE, 30 runs (112 to 121 atoms): 227 to 1,273 s each on 32 vCPUs (AMD EPYC, Intel Xeon).", "r²SCAN+rVV10 relaxation of a molecule in VASP, with the learned potential PET-MAD choosing the steps, 4 runs (2 to 13 atoms): 60 to 1,842 s each on 8 vCPUs (AMD EPYC, Intel Xeon).", "r²SCAN+rVV10 single point of a molecule in VASP, after a rough start in RPBE, 4 runs (2 to 13 atoms): 83 to 201 s each on 8 vCPUs (AMD EPYC, Intel Xeon).", "r²SCAN+rVV10 relaxation in VASP, with the learned potential PET-MAD choosing the steps, 26 runs (116 to 121 atoms): 259 to 1,194 s each on 32 vCPUs (AMD EPYC, Intel Xeon).", "search for the step's paths with the learned potential PET-MAD and D3(BJ) (121 atoms): 3,177 s on 16 vCPUs (AMD EPYC).", "searches for saddles and their ends with a learned potential, and not DFT, 3 runs (121 atoms): 34 to 53 s each on one shared H100.", "turning groups about their bonds, with no energies: 2 s on 4 vCPUs (AMD EPYC).", "r²SCAN+rVV10 search for saddles and their ends in VASP, with the learned potential PET-MAD choosing the steps (121 atoms): 20,728 s on 32 vCPUs (Intel Xeon).", "relaxations with the learned potential PET-MAD and D3(BJ), 2 runs (119 atoms): 81 to 229 s each on 16 vCPUs (Intel Xeon).", "rev-vdW-DF2 single point in VASP, after a rough start in RPBE, 6 runs (116 to 121 atoms): 223 to 933 s each on 16 vCPUs (AMD EPYC, Intel Xeon).", "RPBE single point in VASP, after a rough start in RPBE, 6 runs (116 to 121 atoms): 238 to 610 s each on 16 vCPUs (AMD EPYC, Intel Xeon).", "HSE06-D3(BJ) single point in VASP, after a rough start in RPBE, 6 runs (116 to 121 atoms): 366 to 2,886 s each on 32 vCPUs (AMD EPYC, Intel Xeon).", "rev-vdW-DF2 single point of a molecule in VASP, after a rough start in RPBE, 2 runs (2 to 5 atoms): 31 to 103 s each on 8 vCPUs (AMD EPYC, Intel Xeon).", "RPBE single point of a molecule in VASP, after a rough start in RPBE, 2 runs (2 to 5 atoms): 14 to 34 s each on 8 vCPUs (AMD EPYC, Intel Xeon).", "HSE06-D3(BJ) single point of a molecule in VASP, after a rough start in RPBE, 2 runs (2 to 5 atoms): 31 to 48 s each on 8 vCPUs (AMD EPYC, Intel Xeon).", "r²SCAN+rVV10 force constants by finite differences in VASP, 5 runs (116 to 121 atoms): 1,238 to 6,163 s each on 32 vCPUs (AMD EPYC, Intel Xeon).", "r²SCAN+rVV10 force constants by finite differences in VASP, 2 runs (2 to 5 atoms): 256 to 1,954 s each on 8 vCPUs (AMD EPYC, Intel Xeon)."]}